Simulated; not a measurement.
{"material": "Zr₃In on CdSe(000-1)", "family": "metallic compounds on III–V and II–VI semiconductors", "design": {"semiconductor": "CdSe", "face": "(000-1)", "contact": "Zr3In"}, "name": "Zr₃In on CdSe(000-1)", "semiconductor": "CdSe", "semiconductor_face": "(000-1)", "contact": "Zr3In", "contact_structure": "relaxed from COD 1539279", "contact_space_group": "Pm-3m", "spin": "none, so any magnetic order is left out", "terminating_element": null, "segregated_element": null, "method": "Periodic cells of alternating semiconductor and contact, each with two interfaces and its own orientation of the contact, which takes the strain. The learned potential PET-MAD chose each cell's endings and arrangement. Our DFT code then relaxed all but the semiconductor's middle in r²SCAN (PAW, 480 eV). A barrier joins r²SCAN's Fermi level to the bulk's HSE06 band edges through the electrostatic potential in that middle, with spin–orbit coupling in the valence edge. It is the named face's, and the interface energy is the mean of that face's and the opposite one's. The interface energy is against the bulk semiconductor and the strained contact, whose strain energy is the learned potential's, at the chemical potentials given, which are in the middle of any range that is left free, and against the pure element for any added atoms. That with no reservoir has each cell at the potentials that favour it least, of those that the two crystals allow. A relaxation has settled once its forces are under 0.12 eV/Å and the next step promises under 0.03 eV, or once they are under 0.35 eV/Å and two steps have gained under 0.03 eV.", "check_against_measurements": {"summary": "This method failed its comparison with measurements on such contacts. Against 47 published barriers of cleanly laid contacts on III–V crystals, nearly all pure metals and two on an antimony-covered face, it was 0.30 eV off (root mean square), and 0.19 eV too low on average. The difference between two contacts on one crystal was 0.22 eV off, which is worse than the 0.17 eV of predicting none, though the difference between two semiconductors under one metal did beat that. These compounds, the ordered alloys and interface energies are unchecked. So these values are this method's, and aren't known to be a real contact's.", "properties": {}}, "notes": ["on this polar face the barrier is rough, as the potential's slope in the semiconductor's middle is followed in a straight line to the face", "every interface is clean and at 0 K; the search lets the outer 3 to 4 Å of each crystal mix, which for a reactive metal can take up most or all of the contact, as that may be only 11 Å thick", "the search is short and can miss the lowest arrangement, and the barriers have no image lowering or band bending", "the k-mesh is shifted to leave out the zone's centre, so states at a band's very edge aren't sampled; a negative barrier means that the Fermi level lies in the band, and its size is rough", "VASP supplied the band edges' small steps from the k-mesh to the true extrema, and the spin–orbit shift", "the search could add or remove outer atoms, so the element that meets the contact needn't be the one that usually ends this face", "the comparison with measurements above has no II–VI crystal; in a separate one, electron barriers on ZnS, ZnTe and CdTe were nearly 0.4 eV too low"], "caution": "Some of these results are doubtful; see the notes after them.", "electron_barrier_eV": 0.2, "hole_barrier_eV": 1.21, "hse06_band_gap_eV": 1.41, "interface_energy_J_per_m2": -0.55, "interface_energy_with_no_reservoir_J_per_m2": 0.04, "values_are": "means over the cells", "cells_without_a_result": 0, "barrier_standard_error_eV": 0.1, "barrier_standard_error_is": "from the 0.14 eV by which such a contact's cells usually scatter", "chemical_potentials_against_the_elements_eV": {"Cd": -0.76, "Se": -0.76, "Zr": -0.2, "In": -0.61}, "cells": [{"contact_face": "(110)", "contact_strains_percent": [6.5, -4.6], "area_angstrom2": 114.5, "formula": "Cd49In16Se59Zr56", "electron_barrier_eV": 0.28, "hole_barrier_eV": 1.14, "interface_energy_J_per_m2": -0.59, "rough_electron_barrier_at_the_opposite_face_eV": -0.76, "depth_of_the_deepest_atom_whose_bonding_differs_from_the_bulks_angstrom": 4.4, "k_mesh": [4, 2, 1], "largest_force_eV_per_angstrom": 0.096, "relaxation_settled": true, "thickest_mixed_layer_angstrom": 2.5, "contact_atoms": 72, "contact_atoms_over_3.6_angstrom_from_the_semiconductors": 37, "structure_from_the_learned_potential": {"lattice_angstrom": [[6.519, 3.764, 0.0], [-10.865, 11.292, 0.0], [1.084, 3.084, 40.824]], "species": ["Zr", "Zr", "Zr", "Zr", "Zr", "Zr", "Zr", "Zr", "In", "In", "Zr", "Zr", "In", "Zr", "In", "Zr", "Zr", "Zr", "Zr", "Zr", "Zr", "Zr", "Zr", "Se", "Zr", "Se", "Se", "Se", "Se", "Se", "Zr", "Se", "Se", "Cd", "Cd", "Cd", "Cd", "Cd", "Cd", "Cd", "Se", "Se", "Se", "Se", "Se", "Se", "Se", "Cd", "Cd", "Cd", "Cd", "Cd", "Cd", "Cd", "Se", "Se", "Se", "Se", "Se", "Se", "Se", "Cd", "Cd", "Cd", "Cd", "Cd", "Cd", "Cd", "Se", "Se", "Se", "Se", "Se", "Se", "Se", "Cd", "Cd", "Cd", "Cd", "Cd", "Cd", "Cd", "Se", "Se", "Se", "Se", "Se", "Se", "Se", "Cd", "Cd", "Cd", "Cd", "Cd", "Cd", "Cd", "Se", "Se", "Se", "Se", "Se", "Se", "Se", "Cd", "Cd", "Cd", "Cd", "Cd", "Cd", "Cd", "Se", "Se", "Se", "Se", "Se", "Se", "Se", "Cd", "Cd", "Cd", "Cd", "Cd", "Se", "Se", "Se", "Zr", "Cd", "Se", "Se", "Se", "Se", "Zr", "Zr", "Zr", "Zr", "Zr", "Zr", "Cd", "Se", "Se", "In", "Zr", "In", "Zr", "Zr", "In", "In", "Zr", "Zr", "Zr", "Zr", "Zr", "Zr", "Zr", "Zr", "Zr", "In", "In", "In", "In", "Zr", "Zr", "Zr", "Zr", "Zr", "Zr", "Zr", "Zr", "Zr", "Zr", "Zr", "Zr", "In", "In", "In", "In", "Zr", "Zr", "Zr", "Zr"], "cartesian_positions_angstrom": [[-0.063, 1.287, -16.678], [-2.851, 6.005, -16.62], [-5.482, 13.362, -16.597], [-1.623, 8.949, -16.402], [2.38, 6.912, -16.56], [1.148, 4.127, -16.484], [-7.17, 7.943, -16.194], [-6.289, 10.614, -15.667], [-9.48, 10.324, -15.178], [-4.107, 8.31, -15.126], [2.594, 1.771, -15.126], [1.186, 9.362, -15.009], [-0.253, 6.535, -15.056], [-1.554, 3.682, -15.04], [3.827, 4.582, -14.891], [-3.352, 11.206, -14.51], [-5.6, 13.361, -13.535], [0.051, 1.406, -13.519], [2.262, 7.021, -13.224], [-1.159, 8.991, -13.137], [-2.654, 6.086, -13.132], [1.006, 4.299, -13.124], [-5.818, 8.173, -12.904], [-5.534, 10.822, -12.772], [-8.241, 10.634, -12.706], [2.652, 2.085, -12.372], [-5.178, 5.647, -12.174], [-1.625, 3.364, -12.165], [-1.876, 11.624, -12.133], [-0.225, 6.585, -11.933], [4.048, 4.49, -11.809], [-3.351, 8.283, -11.676], [-4.264, 14.595, -11.537], [1.672, 4.229, -10.065], [-2.17, 11.334, -9.424], [-0.074, 7.498, -9.34], [-4.172, 7.584, -9.177], [-2.242, 3.734, -9.172], [0.086, 0.06, -8.823], [-6.665, 11.383, -8.744], [2.128, 1.585, -8.443], [-6.485, 8.795, -8.506], [-4.324, 12.516, -8.411], [-4.412, 5.034, -8.492], [-2.057, 8.921, -8.375], [4.18, 4.922, -8.74], [-0.149, 5.033, -8.372], [2.173, 1.255, -5.757], [-6.519, 8.782, -5.757], [-4.346, 12.546, -5.757], [-4.346, 5.018, -5.757], [-2.173, 8.782, -5.757], [4.346, 5.018, -5.757], [0.0, 5.018, -5.757], [-6.519, 11.292, -4.877], [-4.346, 7.528, -4.877], [-2.173, 11.292, -4.877], [-2.173, 3.764, -4.877], [0.0, 7.528, -4.877], [0.0, 0.0, -4.877], [2.173, 3.764, -4.877], [-6.519, 11.292, -2.212], [-4.346, 7.528, -2.212], [-2.173, 11.292, -2.212], [-2.173, 3.764, -2.212], [0.0, 7.528, -2.212], [0.0, 0.0, -2.212], [2.173, 3.764, -2.212], [2.173, 1.255, -1.332], [-6.519, 8.782, -1.332], [-4.346, 12.546, -1.332], [-4.346, 5.018, -1.332], [-2.173, 8.782, -1.332], [4.346, 5.018, -1.332], [0.0, 5.018, -1.332], [2.173, 1.255, 1.332], [-6.519, 8.782, 1.332], [-4.346, 12.546, 1.332], [-4.346, 5.018, 1.332], [-2.173, 8.782, 1.332], [4.346, 5.018, 1.332], [0.0, 5.018, 1.332], [-6.519, 11.292, 2.212], [-4.346, 7.528, 2.212], [-2.173, 11.292, 2.212], [-2.173, 3.764, 2.212], [0.0, 7.528, 2.212], [0.0, 0.0, 2.212], [2.173, 3.764, 2.212], [-6.519, 11.292, 4.877], [-4.346, 7.528, 4.877], [-2.173, 11.292, 4.877], [-2.173, 3.764, 4.877], [0.0, 7.528, 4.877], [0.0, 0.0, 4.877], [2.173, 3.764, 4.877], [2.173, 1.255, 5.757], [-6.519, 8.782, 5.757], [-4.346, 12.546, 5.757], [-4.346, 5.018, 5.757], [-2.173, 8.782, 5.757], [4.346, 5.018, 5.757], [0.0, 5.018, 5.757], [2.271, 1.234, 8.418], [-6.476, 8.883, 8.432], [-4.424, 12.494, 8.345], [-4.484, 5.261, 8.401], [-2.258, 8.725, 8.439], [4.34, 4.966, 8.382], [0.16, 5.033, 8.41], [-2.19, 3.842, 8.966], [-4.329, 15.013, 9.265], [0.061, 7.53, 9.426], [-6.495, 11.316, 9.504], [-2.203, 11.282, 9.244], [-4.427, 7.617, 9.566], [2.215, 3.706, 9.457], [-4.065, 10.478, 10.908], [-1.391, 2.977, 11.198], [6.044, 3.881, 11.828], [0.745, 7.776, 11.96], [1.473, 3.185, 12.049], [2.726, 5.894, 12.706], [-2.255, 8.034, 12.586], [-7.265, 9.659, 12.812], [-4.758, 8.859, 13.211], [-9.152, 11.602, 13.818], [-5.7, 6.234, 13.573], [-7.107, 13.327, 13.724], [-3.824, 11.491, 13.854], [-0.99, 4.888, 13.779], [-0.989, 2.127, 13.922], [-3.075, 6.476, 14.619], [-2.088, 9.389, 14.848], [-4.924, 14.048, 14.959], [-6.254, 11.024, 14.936], [1.538, 5.557, 15.043], [-7.485, 8.36, 15.165], [0.903, 2.977, 15.691], [-3.942, 4.268, 15.717], [-4.657, 8.684, 16.409], [0.588, 9.668, 16.402], [4.218, 4.862, 16.566], [3.202, 2.072, 16.527], [-1.417, 4.072, 16.439], [-8.897, 10.582, 16.717], [-0.68, 6.984, 16.585], [-3.624, 11.557, 16.683], [0.322, 1.613, 18.049], [-3.273, 6.235, 17.919], [-5.075, 13.829, 18.204], [-7.402, 8.19, 18.13], [1.326, 4.416, 18.037], [-6.234, 11.005, 18.224], [-2.108, 9.186, 18.1], [2.271, 7.122, 18.149], [-3.582, 11.476, 19.753], [0.684, 9.552, 19.532], [2.99, 2.039, 19.663], [-1.472, 3.9, 19.525], [-8.975, 10.514, 19.873], [-4.713, 8.62, 19.618], [4.071, 4.829, 19.659], [-0.471, 6.737, 19.597], [-1.956, 9.1, 21.149], [2.292, 7.192, 21.162], [-6.287, 10.973, 21.379], [0.215, 1.551, 21.205], [-7.368, 8.156, 21.276], [-3.102, 6.243, 21.081], [-5.168, 13.808, 21.483], [1.22, 4.359, 21.109], [-4.564, 8.618, 22.736], [-0.402, 6.72, 22.67], [-8.951, 10.483, 23.083], [3.843, 4.871, 22.68], [-3.524, 11.439, 22.804], [0.79, 9.557, 22.654], [2.949, 2.016, 22.775], [-1.56, 3.881, 22.704]]}, "structure_relaxed_in_r2scan": {"lattice_angstrom": [[6.519, 3.764, 0.0], [-10.865, 11.292, 0.0], [1.093, 3.012, 40.841]], "species": ["Zr", "Zr", "Zr", "Zr", "Zr", "Zr", "Zr", "Zr", "In", "In", "Zr", "Zr", "In", "Zr", "In", "Zr", "Zr", "Zr", "Zr", "Zr", "Zr", "Zr", "Zr", "Se", "Zr", "Se", "Se", "Se", "Se", "Se", "Zr", "Se", "Se", "Cd", "Cd", "Cd", "Cd", "Cd", "Cd", "Cd", "Se", "Se", "Se", "Se", "Se", "Se", "Se", "Cd", "Cd", "Cd", "Cd", "Cd", "Cd", "Cd", "Se", "Se", "Se", "Se", "Se", "Se", "Se", "Cd", "Cd", "Cd", "Cd", "Cd", "Cd", "Cd", "Se", "Se", "Se", "Se", "Se", "Se", "Se", "Cd", "Cd", "Cd", "Cd", "Cd", "Cd", "Cd", "Se", "Se", "Se", "Se", "Se", "Se", "Se", "Cd", "Cd", "Cd", "Cd", "Cd", "Cd", "Cd", "Se", "Se", "Se", "Se", "Se", "Se", "Se", "Cd", "Cd", "Cd", "Cd", "Cd", "Cd", "Cd", "Se", "Se", "Se", "Se", "Se", "Se", "Se", "Cd", "Cd", "Cd", "Cd", "Cd", "Se", "Se", "Se", "Zr", "Cd", "Se", "Se", "Se", "Se", "Zr", "Zr", "Zr", "Zr", "Zr", "Zr", "Cd", "Se", "Se", "In", "Zr", "In", "Zr", "Zr", "In", "In", "Zr", "Zr", "Zr", "Zr", "Zr", "Zr", "Zr", "Zr", "Zr", "In", "In", "In", "In", "Zr", "Zr", "Zr", "Zr", "Zr", "Zr", "Zr", "Zr", "Zr", "Zr", "Zr", "Zr", "In", "In", "In", "In", "Zr", "Zr", "Zr", "Zr"], "cartesian_positions_angstrom": [[-0.164, 1.287, -16.726], [-2.854, 6.049, -16.683], [-5.59, 13.366, -16.642], [-1.573, 8.953, -16.349], [2.366, 6.964, -16.585], [1.072, 4.089, -16.474], [-7.15, 7.926, -16.209], [-6.277, 10.606, -15.575], [-9.509, 10.289, -15.231], [-4.081, 8.339, -15.072], [2.571, 1.715, -15.154], [1.234, 9.332, -15.018], [-0.255, 6.511, -15.033], [-1.634, 3.7, -15.065], [3.771, 4.57, -14.898], [-3.323, 11.218, -14.492], [-5.589, 13.345, -13.584], [0.034, 1.406, -13.582], [2.232, 6.948, -13.214], [-1.129, 9.038, -13.106], [-2.673, 6.206, -13.165], [1.01, 4.27, -13.106], [-5.787, 8.146, -12.85], [-5.525, 10.815, -12.717], [-8.234, 10.648, -12.759], [2.658, 2.074, -12.404], [-5.126, 5.609, -12.174], [-1.642, 3.306, -12.147], [-1.868, 11.655, -12.113], [-0.263, 6.579, -11.888], [4.037, 4.447, -11.818], [-3.35, 8.321, -11.62], [-4.28, 14.587, -11.552], [1.676, 4.312, -10.054], [-2.186, 11.346, -9.435], [-0.089, 7.522, -9.341], [-4.191, 7.55, -9.189], [-2.231, 3.715, -9.296], [0.08, 0.105, -8.886], [-6.639, 11.372, -8.779], [2.165, 1.574, -8.424], [-6.485, 8.786, -8.484], [-4.32, 12.539, -8.402], [-4.398, 5.012, -8.475], [-2.081, 8.935, -8.355], [4.196, 4.933, -8.62], [-0.188, 5.056, -8.354], [2.173, 1.255, -5.757], [-6.519, 8.782, -5.757], [-4.346, 12.546, -5.757], [-4.346, 5.018, -5.757], [-2.173, 8.782, -5.757], [4.346, 5.018, -5.757], [0.0, 5.018, -5.757], [-6.519, 11.292, -4.877], [-4.346, 7.528, -4.877], [-2.173, 11.292, -4.877], [-2.173, 3.764, -4.877], [0.0, 7.528, -4.877], [0.0, 0.0, -4.877], [2.173, 3.764, -4.877], [-6.519, 11.292, -2.212], [-4.346, 7.528, -2.212], [-2.173, 11.292, -2.212], [-2.173, 3.764, -2.212], [0.0, 7.528, -2.212], [0.0, 0.0, -2.212], [2.173, 3.764, -2.212], [2.173, 1.255, -1.332], [-6.519, 8.782, -1.332], [-4.346, 12.546, -1.332], [-4.346, 5.018, -1.332], [-2.173, 8.782, -1.332], [4.346, 5.018, -1.332], [0.0, 5.018, -1.332], [2.173, 1.255, 1.332], [-6.519, 8.782, 1.332], [-4.346, 12.546, 1.332], [-4.346, 5.018, 1.332], [-2.173, 8.782, 1.332], [4.346, 5.018, 1.332], [0.0, 5.018, 1.332], [-6.519, 11.292, 2.212], [-4.346, 7.528, 2.212], [-2.173, 11.292, 2.212], [-2.173, 3.764, 2.212], [0.0, 7.528, 2.212], [0.0, 0.0, 2.212], [2.173, 3.764, 2.212], [-6.519, 11.292, 4.877], [-4.346, 7.528, 4.877], [-2.173, 11.292, 4.877], [-2.173, 3.764, 4.877], [0.0, 7.528, 4.877], [0.0, 0.0, 4.877], [2.173, 3.764, 4.877], [2.173, 1.255, 5.757], [-6.519, 8.782, 5.757], [-4.346, 12.546, 5.757], [-4.346, 5.018, 5.757], [-2.173, 8.782, 5.757], [4.346, 5.018, 5.757], [0.0, 5.018, 5.757], [2.254, 1.227, 8.431], [-6.464, 8.864, 8.444], [-4.399, 12.474, 8.368], [-4.465, 5.201, 8.423], [-2.235, 8.72, 8.449], [4.329, 4.929, 8.394], [0.145, 5.028, 8.428], [-2.191, 3.811, 8.938], [-4.328, 14.992, 9.267], [0.042, 7.524, 9.416], [-6.499, 11.306, 9.446], [-2.18, 11.273, 9.23], [-4.404, 7.584, 9.494], [2.197, 3.692, 9.451], [-4.036, 10.404, 10.925], [-1.488, 2.914, 11.215], [6.002, 3.923, 11.842], [0.546, 7.699, 12.045], [1.378, 3.133, 12.068], [2.623, 5.894, 12.666], [-2.269, 8.018, 12.624], [-7.232, 9.736, 12.809], [-4.796, 8.901, 13.262], [-9.167, 11.67, 13.779], [-5.683, 6.265, 13.607], [-7.075, 13.371, 13.807], [-3.816, 11.433, 13.912], [-0.969, 4.89, 13.836], [-1.052, 2.11, 13.948], [-3.061, 6.473, 14.686], [-2.072, 9.378, 14.918], [-4.934, 14.157, 15.039], [-6.294, 11.038, 15.024], [1.569, 5.538, 15.053], [-7.499, 8.363, 15.204], [0.889, 2.936, 15.735], [-3.971, 4.194, 15.688], [-4.677, 8.701, 16.431], [0.603, 9.663, 16.47], [4.222, 4.906, 16.624], [3.216, 2.093, 16.609], [-1.426, 4.095, 16.489], [-8.907, 10.601, 16.765], [-0.641, 6.971, 16.587], [-3.633, 11.565, 16.756], [0.38, 1.656, 18.164], [-3.301, 6.277, 17.955], [-5.023, 13.85, 18.285], [-7.401, 8.169, 18.162], [1.314, 4.466, 18.042], [-6.217, 11.044, 18.276], [-2.126, 9.192, 18.129], [2.289, 7.141, 18.189], [-3.554, 11.494, 19.819], [0.671, 9.563, 19.584], [3.029, 2.083, 19.725], [-1.474, 3.927, 19.558], [-8.922, 10.532, 19.916], [-4.716, 8.64, 19.651], [4.085, 4.862, 19.696], [-0.504, 6.767, 19.587], [-1.954, 9.107, 21.177], [2.252, 7.232, 21.167], [-6.225, 10.986, 21.401], [0.262, 1.56, 21.279], [-7.329, 8.145, 21.349], [-3.111, 6.285, 21.094], [-5.118, 13.845, 21.543], [1.195, 4.403, 21.087], [-4.561, 8.641, 22.775], [-0.412, 6.697, 22.666], [-8.907, 10.5, 23.13], [3.773, 4.885, 22.675], [-3.49, 11.46, 22.86], [0.805, 9.546, 22.707], [3.037, 2.022, 22.775], [-1.599, 3.872, 22.721]]}}, {"contact_face": "(111)", "contact_strains_percent": [5.1, 5.1], "area_angstrom2": 114.5, "formula": "Cd49In16Se58Zr52", "electron_barrier_eV": 0.13, "hole_barrier_eV": 1.29, "interface_energy_J_per_m2": -0.51, "rough_electron_barrier_at_the_opposite_face_eV": -0.52, "k_mesh": [4, 4, 1], "largest_force_eV_per_angstrom": 0.054, "relaxation_settled": true, "thickest_mixed_layer_angstrom": 1.9, "contact_atoms": 68, "contact_atoms_over_3.6_angstrom_from_the_semiconductors": 38, "structure_from_the_learned_potential": {"lattice_angstrom": [[8.692, 7.528, 0.0], [-10.865, 3.764, 0.0], [3.051, 0.092, 40.808]], "species": ["Zr", "Zr", "Zr", "Zr", "Zr", "Zr", "Zr", "In", "In", "Zr", "In", "Zr", "Se", "Se", "In", "In", "Zr", "Zr", "Zr", "Zr", "Zr", "Zr", "Zr", "Zr", "Se", "Se", "Se", "Se", "Se", "Se", "Se", "Cd", "Cd", "Cd", "Cd", "Cd", "Cd", "Cd", "Se", "Se", "Se", "Se", "Se", "Se", "Se", "Cd", "Cd", "Cd", "Cd", "Cd", "Cd", "Cd", "Se", "Se", "Se", "Se", "Se", "Se", "Se", "Cd", "Cd", "Cd", "Cd", "Cd", "Cd", "Cd", "Se", "Se", "Se", "Se", "Se", "Se", "Se", "Cd", "Cd", "Cd", "Cd", "Cd", "Cd", "Cd", "Se", "Se", "Se", "Se", "Se", "Se", "Se", "Cd", "Cd", "Cd", "Cd", "Cd", "Cd", "Cd", "Se", "Se", "Se", "Se", "Se", "Se", "Se", "Cd", "Cd", "Cd", "Cd", "Cd", "Cd", "Cd", "Se", "Se", "Se", "Se", "Se", "Se", "Se", "Cd", "Cd", "Cd", "Cd", "Cd", "Cd", "Cd", "Se", "Se", "Se", "Se", "Se", "Zr", "Zr", "Zr", "In", "Zr", "Zr", "Zr", "Zr", "Zr", "In", "Se", "Se", "Zr", "Zr", "In", "In", "Zr", "Zr", "Zr", "In", "Zr", "Zr", "Zr", "Zr", "Zr", "Zr", "Zr", "In", "In", "In", "Zr", "Zr", "Zr", "Zr", "Zr", "Zr", "Zr", "Zr", "Zr", "In", "In", "In", "Zr", "Zr", "Zr", "Zr", "Zr", "Zr"], "cartesian_positions_angstrom": [[1.507, 5.778, -16.39], [-2.696, 10.55, -16.358], [-2.712, 1.537, -16.298], [-0.582, 8.033, -16.297], [2.554, 8.646, -16.257], [3.285, 3.222, -16.201], [0.393, 2.257, -16.243], [-8.229, 3.658, -16.193], [-1.742, 4.895, -16.112], [-4.821, 4.015, -16.08], [4.771, 6.071, -16.021], [-3.817, 7.469, -15.92], [-5.758, 5.951, -14.625], [-2.091, 8.968, -14.198], [0.877, 4.254, -14.038], [-4.52, 1.911, -13.856], [0.839, 9.42, -13.705], [6.549, 7.099, -13.697], [-1.669, 2.726, -13.688], [2.572, 6.784, -13.616], [-8.949, 5.173, -13.505], [-1.429, 6.443, -13.431], [4.665, 4.392, -13.296], [-4.608, 4.7, -12.671], [-0.316, 0.842, -12.104], [-7.077, 3.821, -11.951], [-3.968, 7.274, -11.969], [2.526, 3.582, -11.931], [0.53, 7.45, -11.907], [4.653, 6.721, -11.886], [-2.099, 4.434, -11.717], [-0.068, 0.107, -9.475], [-4.241, 7.51, -9.31], [4.369, 7.436, -9.25], [2.216, 3.752, -9.242], [0.024, 7.573, -9.24], [-6.628, 3.747, -9.229], [-2.171, 3.815, -9.061], [-8.778, 5.014, -8.435], [4.419, 4.942, -8.422], [-4.428, 5.009, -8.437], [-2.134, 8.896, -8.512], [-2.212, 1.272, -8.455], [0.059, 5.052, -8.43], [2.241, 8.77, -8.455], [-8.692, 5.018, -5.757], [4.346, 5.018, -5.757], [-4.346, 5.018, -5.757], [-2.173, 8.782, -5.757], [-2.173, 1.255, -5.757], [0.0, 5.018, -5.757], [2.173, 8.782, -5.757], [-6.519, 3.764, -4.877], [-4.346, 7.528, -4.877], [-2.173, 3.764, -4.877], [0.0, 7.528, -4.877], [0.0, 0.0, -4.877], [2.173, 3.764, -4.877], [4.346, 7.528, -4.877], [-6.519, 3.764, -2.212], [-4.346, 7.528, -2.212], [-2.173, 3.764, -2.212], [0.0, 7.528, -2.212], [0.0, 0.0, -2.212], [2.173, 3.764, -2.212], [4.346, 7.528, -2.212], [-8.692, 5.018, -1.332], [4.346, 5.018, -1.332], [-4.346, 5.018, -1.332], [-2.173, 8.782, -1.332], [-2.173, 1.255, -1.332], [0.0, 5.018, -1.332], [2.173, 8.782, -1.332], [-8.692, 5.018, 1.332], [4.346, 5.018, 1.332], [-4.346, 5.018, 1.332], [-2.173, 8.782, 1.332], [-2.173, 1.255, 1.332], [0.0, 5.018, 1.332], [2.173, 8.782, 1.332], [-6.519, 3.764, 2.212], [-4.346, 7.528, 2.212], [-2.173, 3.764, 2.212], [0.0, 7.528, 2.212], [0.0, 0.0, 2.212], [2.173, 3.764, 2.212], [4.346, 7.528, 2.212], [-6.519, 3.764, 4.877], [-4.346, 7.528, 4.877], [-2.173, 3.764, 4.877], [0.0, 7.528, 4.877], [0.0, 0.0, 4.877], [2.173, 3.764, 4.877], [4.346, 7.528, 4.877], [-8.692, 5.018, 5.757], [4.346, 5.018, 5.757], [-4.346, 5.018, 5.757], [-2.173, 8.782, 5.757], [-2.173, 1.255, 5.757], [0.0, 5.018, 5.757], [2.173, 8.782, 5.757], [-8.705, 4.924, 8.33], [4.407, 5.078, 8.454], [-4.321, 5.095, 8.408], [-2.176, 8.784, 8.367], [-2.298, 1.3, 8.483], [0.002, 4.934, 8.413], [2.243, 8.671, 8.375], [-6.505, 3.69, 9.158], [0.01, 7.489, 9.196], [2.231, 3.689, 9.176], [-2.22, 11.3, 9.262], [-4.277, 7.552, 9.429], [-2.2, 3.841, 9.445], [4.296, 7.522, 9.596], [2.238, 2.488, 11.558], [-1.413, 10.725, 11.709], [-7.385, 3.793, 11.639], [0.037, 7.963, 11.795], [-3.029, 7.461, 11.847], [-2.359, 4.653, 12.005], [3.17, 7.787, 12.145], [1.252, 4.812, 12.648], [6.929, 6.274, 12.824], [-5.032, 3.382, 12.817], [-1.328, 2.191, 12.853], [-5.983, 7.031, 12.86], [-1.515, 8.976, 14.193], [1.208, 6.79, 14.398], [-6.148, 5.053, 14.609], [-2.256, 6.031, 14.646], [3.092, 4.244, 14.65], [-0.066, 3.732, 14.708], [-3.254, 2.941, 14.697], [-0.99, 0.399, 14.739], [-4.573, 8.369, 14.738], [4.359, 7.279, 14.782], [-8.958, 5.386, 15.064], [0.917, 9.26, 15.19], [-0.768, 7.506, 16.95], [-8.593, 3.327, 17.043], [-2.957, 9.818, 17.064], [1.353, 5.121, 17.079], [2.489, 8.188, 17.101], [-4.102, 6.664, 17.122], [-2.934, 1.133, 17.147], [-5.086, 3.715, 17.137], [4.611, 5.561, 17.199], [-1.865, 4.322, 17.244], [-7.34, 6.314, 17.215], [0.184, 1.934, 17.288], [-0.444, 5.674, 19.658], [-6.969, 4.375, 19.552], [6.105, 6.861, 19.614], [0.616, 8.796, 19.514], [-5.856, 7.503, 19.643], [-1.557, 2.466, 19.706], [1.719, 3.193, 19.635], [-4.786, 1.886, 19.586], [-2.584, 8.076, 19.643], [2.8, 6.281, 19.62], [-3.694, 5.006, 19.692], [-10.273, 3.716, 19.612], [-1.18, 9.325, 22.16], [3.157, 4.391, 22.149], [-3.325, 3.145, 22.138], [-8.771, 4.979, 22.017], [4.23, 7.578, 22.008], [-2.262, 6.256, 22.295], [0.942, 6.881, 22.172], [-5.538, 5.616, 22.099], [-1.176, 0.518, 22.145], [-6.591, 2.522, 22.042], [-4.434, 8.786, 22.097], [-0.069, 3.724, 22.154]]}, "structure_relaxed_in_r2scan": {"lattice_angstrom": [[8.692, 7.528, 0.0], [-10.865, 3.764, 0.0], [3.019, 0.099, 40.839]], "species": ["Zr", "Zr", "Zr", "Zr", "Zr", "Zr", "Zr", "In", "In", "Zr", "In", "Zr", "Se", "Se", "In", "In", "Zr", "Zr", "Zr", "Zr", "Zr", "Zr", "Zr", "Zr", "Se", "Se", "Se", "Se", "Se", "Se", "Se", "Cd", "Cd", "Cd", "Cd", "Cd", "Cd", "Cd", "Se", "Se", "Se", "Se", "Se", "Se", "Se", "Cd", "Cd", "Cd", "Cd", "Cd", "Cd", "Cd", "Se", "Se", "Se", "Se", "Se", "Se", "Se", "Cd", "Cd", "Cd", "Cd", "Cd", "Cd", "Cd", "Se", "Se", "Se", "Se", "Se", "Se", "Se", "Cd", "Cd", "Cd", "Cd", "Cd", "Cd", "Cd", "Se", "Se", "Se", "Se", "Se", "Se", "Se", "Cd", "Cd", "Cd", "Cd", "Cd", "Cd", "Cd", "Se", "Se", "Se", "Se", "Se", "Se", "Se", "Cd", "Cd", "Cd", "Cd", "Cd", "Cd", "Cd", "Se", "Se", "Se", "Se", "Se", "Se", "Se", "Cd", "Cd", "Cd", "Cd", "Cd", "Cd", "Cd", "Se", "Se", "Se", "Se", "Se", "Zr", "Zr", "Zr", "In", "Zr", "Zr", "Zr", "Zr", "Zr", "In", "Se", "Se", "Zr", "Zr", "In", "In", "Zr", "Zr", "Zr", "In", "Zr", "Zr", "Zr", "Zr", "Zr", "Zr", "Zr", "In", "In", "In", "Zr", "Zr", "Zr", "Zr", "Zr", "Zr", "Zr", "Zr", "Zr", "In", "In", "In", "Zr", "Zr", "Zr", "Zr", "Zr", "Zr"], "cartesian_positions_angstrom": [[1.588, 5.786, -16.415], [-2.748, 10.509, -16.405], [-2.709, 1.598, -16.351], [-0.488, 8.005, -16.303], [2.577, 8.642, -16.305], [3.211, 3.196, -16.284], [0.355, 2.151, -16.217], [-8.206, 3.657, -16.188], [-1.698, 4.853, -16.096], [-4.808, 4.087, -16.111], [4.78, 6.085, -16.042], [-3.848, 7.418, -15.942], [-5.864, 5.956, -14.633], [-2.049, 8.948, -14.22], [0.843, 4.237, -14.099], [-4.535, 1.923, -13.852], [0.856, 9.412, -13.703], [6.596, 7.131, -13.741], [-1.693, 2.733, -13.662], [2.516, 6.773, -13.656], [-8.996, 5.164, -13.516], [-1.38, 6.42, -13.43], [4.691, 4.394, -13.286], [-4.63, 4.697, -12.721], [-0.323, 0.822, -12.059], [-7.098, 3.846, -11.94], [-3.972, 7.251, -11.974], [2.517, 3.628, -11.95], [0.544, 7.463, -11.86], [4.646, 6.735, -11.934], [-2.113, 4.451, -11.716], [-0.056, 0.115, -9.451], [-4.259, 7.506, -9.323], [4.364, 7.449, -9.324], [2.222, 3.771, -9.279], [0.017, 7.574, -9.218], [-6.626, 3.75, -9.262], [-2.174, 3.804, -9.087], [-8.763, 5.034, -8.416], [4.418, 4.96, -8.412], [-4.426, 5.008, -8.419], [-2.148, 8.891, -8.487], [-2.223, 1.268, -8.435], [0.056, 5.044, -8.413], [2.245, 8.777, -8.439], [-8.692, 5.018, -5.757], [4.346, 5.018, -5.757], [-4.346, 5.018, -5.757], [-2.173, 8.782, -5.757], [-2.173, 1.255, -5.757], [0.0, 5.018, -5.757], [2.173, 8.782, -5.757], [-6.519, 3.764, -4.877], [-4.346, 7.528, -4.877], [-2.173, 3.764, -4.877], [0.0, 7.528, -4.877], [0.0, 0.0, -4.877], [2.173, 3.764, -4.877], [4.346, 7.528, -4.877], [-6.519, 3.764, -2.212], [-4.346, 7.528, -2.212], [-2.173, 3.764, -2.212], [0.0, 7.528, -2.212], [0.0, 0.0, -2.212], [2.173, 3.764, -2.212], [4.346, 7.528, -2.212], [-8.692, 5.018, -1.332], [4.346, 5.018, -1.332], [-4.346, 5.018, -1.332], [-2.173, 8.782, -1.332], [-2.173, 1.255, -1.332], [0.0, 5.018, -1.332], [2.173, 8.782, -1.332], [-8.692, 5.018, 1.332], [4.346, 5.018, 1.332], [-4.346, 5.018, 1.332], [-2.173, 8.782, 1.332], [-2.173, 1.255, 1.332], [0.0, 5.018, 1.332], [2.173, 8.782, 1.332], [-6.519, 3.764, 2.212], [-4.346, 7.528, 2.212], [-2.173, 3.764, 2.212], [0.0, 7.528, 2.212], [0.0, 0.0, 2.212], [2.173, 3.764, 2.212], [4.346, 7.528, 2.212], [-6.519, 3.764, 4.877], [-4.346, 7.528, 4.877], [-2.173, 3.764, 4.877], [0.0, 7.528, 4.877], [0.0, 0.0, 4.877], [2.173, 3.764, 4.877], [4.346, 7.528, 4.877], [-8.692, 5.018, 5.757], [4.346, 5.018, 5.757], [-4.346, 5.018, 5.757], [-2.173, 8.782, 5.757], [-2.173, 1.255, 5.757], [0.0, 5.018, 5.757], [2.173, 8.782, 5.757], [-8.689, 4.932, 8.35], [4.417, 5.072, 8.499], [-4.332, 5.097, 8.428], [-2.164, 8.787, 8.38], [-2.289, 1.301, 8.518], [0.026, 4.952, 8.447], [2.264, 8.693, 8.388], [-6.501, 3.701, 9.164], [0.028, 7.509, 9.181], [2.245, 3.682, 9.189], [-2.219, 11.31, 9.243], [-4.249, 7.546, 9.44], [-2.199, 3.853, 9.426], [4.31, 7.529, 9.595], [2.375, 2.506, 11.631], [-1.522, 10.801, 11.762], [-7.473, 3.644, 11.679], [0.086, 8.074, 11.795], [-2.884, 7.564, 11.828], [-2.37, 4.595, 12.01], [3.082, 7.853, 12.107], [1.183, 4.874, 12.56], [6.844, 6.269, 12.828], [-5.047, 3.378, 12.808], [-1.238, 2.138, 12.783], [-5.947, 7.074, 12.791], [-1.534, 9.015, 14.177], [1.276, 6.786, 14.38], [-6.165, 5.092, 14.537], [-2.334, 6.042, 14.581], [3.033, 4.268, 14.594], [-0.087, 3.764, 14.683], [-3.207, 2.948, 14.662], [-0.935, 0.383, 14.701], [-4.637, 8.332, 14.744], [4.399, 7.316, 14.699], [-8.94, 5.407, 15.035], [0.888, 9.212, 15.259], [-0.785, 7.462, 16.956], [-8.605, 3.398, 17.042], [-2.992, 9.823, 17.047], [1.347, 5.071, 17.064], [2.5, 8.125, 17.15], [-4.118, 6.645, 17.104], [-2.915, 1.191, 17.13], [-5.123, 3.672, 17.061], [4.572, 5.572, 17.178], [-1.879, 4.343, 17.237], [-7.263, 6.358, 17.184], [0.178, 1.985, 17.263], [-0.455, 5.683, 19.636], [-6.989, 4.357, 19.525], [6.057, 6.886, 19.6], [0.593, 8.787, 19.533], [-5.867, 7.495, 19.647], [-1.559, 2.474, 19.691], [1.727, 3.104, 19.621], [-4.811, 1.852, 19.584], [-2.584, 8.042, 19.625], [2.772, 6.199, 19.634], [-3.729, 4.971, 19.685], [-10.335, 3.69, 19.583], [-1.18, 9.262, 22.182], [3.235, 4.321, 22.199], [-3.312, 3.13, 22.13], [-8.791, 4.942, 22.027], [4.217, 7.567, 22.012], [-2.281, 6.235, 22.288], [0.96, 6.893, 22.214], [-5.577, 5.576, 22.086], [-1.174, 0.56, 22.142], [-6.602, 2.491, 22.067], [-4.401, 8.779, 22.08], [-0.032, 3.737, 22.14]]}}], "notes_on_the_results": {"notes": ["in cells 1 and 2 the two interfaces together are rich in the semiconductor's anions, as the search could choose among a face's endings and add atoms; a real contact with fewer to draw on could have another barrier", "at electron barriers under 0.16 eV the Fermi level is inside r²SCAN's own conduction band, whose electrons may hold the barrier up", "in all of its cells the two crystals have mixed, so the interface isn't abrupt: the barrier there is that of the mixed layer found, and not of the contact's own crystal and face, and the interface energy includes the heat of that reaction, as far as this thin cell and short search let it go", "the search could add or remove atoms at the chemical potentials given, as if from a reservoir, and the interface energy includes what that gained; had the two crystals been their only source, with pure elements left over, the same cells would give 0.04 J/m², or less if those elements reacted in turn", "the calculated gap is 0.2 to 0.4 eV narrower than the measured one"]}, "run_times": ["structure search with the learned potential PET-MAD, 2 runs (175 to 180 atoms): 881 to 921 s each on 16 vCPUs (AMD EPYC).", "r²SCAN relaxation in our DFT code, 2 runs (175 to 180 atoms): 328 to 544 s each on 60 vCPUs (AMD EPYC).", "r²SCAN single point in our DFT code (180 atoms): 549 s on 60 vCPUs (AMD EPYC).", "r²SCAN single point in our DFT code (175 atoms): 658 s on 60 vCPUs (AMD EPYC)."]}